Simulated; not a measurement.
{"formula": "Ag4AuZn8", "space_group": "Pmm2", "property": "Bader charges", "method": {"name": "r²SCAN, with Bader's analysis of the density", "program": "our DFT code", "known_error": "In our tests on over 100 crystals, our DFT code's and VASP's mean charges of an element differed by 0.01 e in the median, and by about 0.3 e at most, in perchlorates, where our DFT code's match a calculation with all the electrons."}, "notes": ["Sites are numbered by element in the order of the structure's list, and are given only where an element's atoms differ by 0.05 e or more.", "A Bader charge is not an oxidation state: in a salt it's usually smaller, and in an alloy it also counts how the atoms share the space.", "Our own script averages the atoms' charges, and gives any maximum of the density on a bond between two like atoms of a non-metal or metalloid to those atoms.", "Electrons between the atoms, as in an electride, count as an atom's unless the density has a maximum there.", "The values leave out spin–orbit coupling."], "caution": "The crystal's structure or ground state is in some doubt; see the notes after the results.", "values": {"mean_charges_e": {"Ag": -0.23, "Au": -0.61, "Zn": 0.19}, "charges_of_unlike_sites_e": {"Ag1": -0.32, "Ag2": -0.25, "Ag3": -0.37, "Ag4": 0.0, "Zn1": 0.06, "Zn2": 0.25, "Zn3": 0.22, "Zn4": 0.24, "Zn5": 0.22, "Zn6": 0.25, "Zn7": 0.18, "Zn8": 0.11}, "mean_basin_volumes_Å3": {"Ag": 17.8, "Au": 20.8, "Zn": 13.8}}, "structure": {"cell": {"a": 2.988, "b": 4.341, "c": 15.594}, "sites": [["Ag", "1a", 0, 0, 0], ["Ag", "1b", 0, 0.5, 0.1367], ["Ag", "1c", 0.5, 0, 0.4128], ["Ag", "1d", 0.5, 0.5, 0.623], ["Au", "1a", 0, 0, 0.7169], ["Zn", "1a", 0, 0, 0.2722], ["Zn", "1a", 0, 0, 0.5558], ["Zn", "1b", 0, 0.5, 0.4582], ["Zn", "1b", 0, 0.5, 0.8165], ["Zn", "1c", 0.5, 0, 0.1398], ["Zn", "1c", 0.5, 0, 0.856], ["Zn", "1d", 0.5, 0.5, -0.0333], ["Zn", "1d", 0.5, 0.5, 0.295]], "relaxed_in": "r²SCAN", "starting_structure": "a calculated one from the Alexandria database"}, "ground_state": {"method": "r²SCAN", "program": "our DFT code", "energy_above_hull_meV_per_atom": 63, "magnetic_order": "none"}, "notes_on_the_results": {"notes": ["The remaining notes are on the crystal's structure and ground state.", "The crystal's relaxation moved far from the starting structure."]}, "run_times": {"this_property": ["Our DFT code, r²SCAN single point with Bader charges (13 atoms, 432 k-points): 46 s on 16 vCPUs (Intel Xeon)."]}}